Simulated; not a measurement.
{"film": "amorphous In–Ga–Zn oxide (In:Ga:Zn = 1:1:4)", "defect": "an oxygen vacancy", "method": "Plane-wave PAW DFT in VASP 6.6.1, with the potentials In_d, Ga_d_GW, Zn, O and H, at 450 eV, in a periodic amorphous cell of about 72 metal atoms, made self-consistent at the one k-point (¼, ¼, ¼). Each run begins with a rough one in PBEsol, which in a charged cell gives a BRMIX warning, as it starts from neutral atoms. Every run is a single point at a structure that r²SCAN relaxed in our DFT code, in a cell that a learned potential had quenched. A defect's structure is a minimum from a search about one site. It needn't be the lowest there, nor its charge the stable one. The cell has one defect for about 100 O, and a uniform background cancels any charge. Its O are matched to the perfect film's by the least movement, which also names any vacant site, and a distance from the defect is from the nearest of that site and its H. r²SCAN and LAK are meta-GGAs, and HSE06 is a screened hybrid. A quadrupole coupling, as NMR sees it, is C_Q = eQV_zz/h, where V_zz is the largest principal value in size of the electric field gradient at the nucleus, with the atoms at rest and no spin. η is that tensor's asymmetry, from 0 to 1, and near 1 the sign of C_Q means little. Q is 2.85783 for ²H, −25.58 for ¹⁷O, 772 for ¹¹⁵In, 107 for ⁷¹Ga and 122 for ⁶⁷Zn, in mb (Pyykkö, Mol. Phys. 116, 1328, 2018), the last good to 8%. The cores are frozen, so their polarisation is left out. The atoms described are any H, any hydroxyl's O, the nearest metal to any H on metal and, where electrons are trapped, the nearby metal or pair of metals whose spheres gain most s electrons in r²SCAN. Beside an H, those must also match the metals that hold the electrons in our DFT code. If that leaves no O or no metal, the most changed one is added, which is that within 4 Å whose 1s level the defect moves most, up or down. In, Ga and Zn count as bonded to O within 2.65, 2.35 and 2.5 Å, and to H within 2.45, 2.2 and 2.25, and H to O within 1.3.", "film's_making": "The film is modelled by 6 cubic, periodic and stoichiometric cells of 156 atoms, with no surface and no hydrogen of their own. A learned potential cooled each from a melt, at 10 K/ps from 1,900 to 700 K, at no pressure. 2 more of this film's cells were dropped for beginning to crystallise. r²SCAN relaxed the cells to zero pressure, though a cube keeps a shear stress of about 1 GPa, and aged them: it put a vacancy (neutral, and +2) or a proton at each O, or a hydride beside each metal atom, relaxed, undid that and relaxed again, and kept any form that was over 0.04 eV lower with no O–O or metal–metal bond. A wider search can still find lower ones. A sputtered or ALD film isn't made so, and its structure may differ.", "known_errors": "Against PySCF's r²SCAN with all electrons in 11 small molecules, the gradients at In, Ga and Zn were on average 10 to 12% too small with the usual potentials, and 2 to 4% with semicore ones, which free the next s and p shells. With either they were about 4% too small at O, and 3% too large at H. In four cells of amorphous InGaZnO₄, semicore potentials raised In's by 10%, Ga's by 9% and Zn's by 4%. No value here is corrected for that. In five defects' cells with the usual potentials, a cutoff of 600 eV or four k-points moved an element's in r²SCAN by under 1% on average. No larger cell was tried, and no second code has repeated a film.", "lab_check": "Against seven measured couplings of Zn, Ga and O in crystalline oxides and hydroxides, r²SCAN's median miss was 20%, which misses our bar of 15%, LAK's 20% and HSE06's 18%. r²SCAN's were 20 to 26% too small at three Ga, 43% at the one Zn, and up to 17% too large at three O. With semicore potentials, which we tried afterwards, its median miss was 18%. We found none at In or H, or in a film.", "series": "Quadrupole couplings: oxygen vacancies in amorphous In–Ga–Zn oxide (In:Ga:Zn = 1:1:4)", "cell": {"name": "cell 6, site 118", "atoms_with_no_defect": "In12 Ga12 Zn48 O84", "side_Å": 12.51, "film's_density_g/cm³": 5.7}, "charge": "+2", "metals_about_the_vacant_site_in_the_perfect_film": "In2Zn2", "atoms_within_4_Å_of_the_defect_or_described_below,_by_their_numbers_in_this_cell,_xyz_in_Å": "the vacant site: 0.00 0.00 0.00; O 144: -1.13 -0.70 0.89; Zn 46: -0.34 0.56 2.09; Zn 53: -2.16 0.05 -0.54; O 143: 1.88 -0.44 -1.65; Ga 14: -0.70 -2.48 0.84; In 10: 1.62 1.82 -1.45; In 2: 1.94 -2.10 -0.33; O 84: -0.12 -2.90 -0.93; O 128: -1.92 -0.88 -2.27; O 110: 2.73 1.51 0.32; O 115: 1.00 -2.58 1.51; O 81: -1.49 2.06 1.87; O 138: -2.44 1.76 -1.32; O 107: -0.12 3.13 -1.05; Zn 34: -1.57 2.93 0.19; Zn 62: 2.82 0.25 1.83; O 89: 1.22 0.89 3.10; O 86: 0.53 1.46 -3.22; Ga 18: -0.79 -2.26 -2.68; O 88: 3.57 -1.11 0.50; Zn 55: 1.37 -0.28 -3.61; Zn 51: 3.83 0.02 -1.10", "about_this_form": ["A wider search in r²SCAN has since found a lower form at this site and charge."], "nuclei": [{"nucleus": "¹⁷O of atom 84", "is": "the most changed O within 4 Å", "neighbours_(and_how_many_O_each_metal_has)": "Ga at 1.91 Å (4 O), Ga at 1.98 Å (4 O), Zn at 2.03 Å (4 O), In at 2.29 Å (5 O)", "from_the_defect_Å": 3.05, "in_the_perfect_film": "Ga at 1.88 Å (4 O), Zn at 1.95 Å (4 O), In at 2.16 Å (6 O)", "moved_from_there_Å": 0.16, "in_the_perfect_film_in_r²SCAN": {"C_Q_MHz": 2.83, "η": 0.72}, "C_Q_MHz": {"r²SCAN": -2.25, "LAK": -2.14, "HSE06": -2.32}, "η": {"r²SCAN": 0.98, "LAK": 0.97, "HSE06": 0.93}}, {"nucleus": "⁶⁷Zn of atom 46", "is": "the most changed metal within 4 Å", "neighbours": "O at 1.89, 1.90 and 1.91 Å; nearest metal Ga at 3.16 Å", "from_the_defect_Å": 2.19, "in_the_perfect_film": "O at 1.97, 1.98, 1.99 and 2.09 Å; nearest metal Zn at 2.89 Å", "moved_from_there_Å": 0.32, "in_the_perfect_film_in_r²SCAN": {"C_Q_MHz": 14.9, "η": 0.83}, "C_Q_MHz": {"r²SCAN": 51.7, "LAK": 52.6, "HSE06": 52.5}, "η": {"r²SCAN": 0.26, "LAK": 0.25, "HSE06": 0.29}}], "other_atoms_within_4_Å": {"columns": "the atom (and its neighbours), its distance from the defect in Å, C_Q in MHz in the perfect film in r²SCAN, the same here in r²SCAN, LAK and HSE06, and η here in r²SCAN", "rows": ["O 144 (GaZn2, was GaZn3) 1.60 3.35 4.84 4.50 5.01 0.23", "Zn 53 (4 O, was 5 O) 2.23 -18.1 -20.7 -20.9 -22.0 0.48", "O 143 (In2Zn2) 2.54 -2.27 -3.31 -3.04 -3.59 0.26", "Ga 14 (4 O) 2.71 15.1 13.8 13.8 14.4 0.59", "In 10 (6 O, was 5 O) 2.84 -174 283 279 300 0.88", "In 2 (5 O, was 6 O) 2.88 358 223 219 237 0.56", "O 128 (In2GaZn) 3.10 -2.24 2.18 2.05 2.25 0.30", "O 110 (In2Zn2) 3.14 -2.63 3.35 -3.12 3.57 0.97", "O 115 (InGaZn) 3.15 3.75 3.40 3.09 3.63 0.28", "O 81 (GaZn2) 3.16 4.74 5.25 4.87 5.46 0.32", "O 138 (InZn3, was In2Zn2) 3.28 -3.27 -3.42 -3.26 -3.58 0.54", "O 107 (In2Zn2) 3.31 1.97 2.19 2.16 2.26 0.86", "Zn 34 (4 O) 3.33 17.9 25.0 25.6 25.4 0.69", "Zn 62 (4 O) 3.37 34.7 37.2 37.9 37.3 0.47", "O 89 (In2Zn2) 3.45 -2.45 -2.78 -2.64 -2.90 0.35", "O 86 (In2Zn2) 3.58 2.17 1.78 1.63 1.93 0.32", "Ga 18 (4 O) 3.60 -28.9 -28.2 -28.2 -29.5 0.76", "O 88 (InZn3) 3.77 3.16 2.81 2.71 2.91 0.24", "Zn 55 (4 O) 3.87 13.6 18.7 19.2 19.0 0.73", "Zn 51 (5 O) 3.98 22.1 32.5 33.3 32.8 0.73"]}, "run_times": ["r²SCAN ground state, with core levels and field gradients, in VASP, 2 runs (155 to 156 atoms): 615 to 728 s each on 16 vCPUs (AMD EPYC, Intel Xeon).", "LAK ground state, with core levels and field gradients, in VASP (155 atoms): 831 s on 16 vCPUs (AMD EPYC).", "HSE06 ground state, with core levels and field gradients, in VASP (155 atoms): 2,605 s on 16 vCPUs (Intel Xeon)."]}